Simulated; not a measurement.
{"formula": "SrGa7", "space_group": "C2/m", "property": "optical response and colour of a metal", "method": {"name": "r²SCAN", "program": "dft", "known_error": "In our tests on 21 metals, its reflectance near 633 nm missed the measured one by 4 percentage points in the median, but by 19 to 28 in copper, TiN and AuAl₂, and in an earlier test by 38 in VN."}, "notes": ["The spectrum is that of independent particles, without local fields or spin–orbit coupling. The free electrons' damping isn't calculated, but taken as 0.1 eV. The transitions between bands are smeared by 0.1 eV, and their lifetimes, which would smooth peaks and dips, are left out.", "A reflectance is a flat surface's at normal incidence, and the colour is that of its mirror reflection in daylight. They and ε are means over polarisations. The film is free-standing and has that mean ε, and the sunlight is AM1.5G. The sphere is far smaller than the wavelength, and a value for a range is a mean over photon energy.", "The lowest plasmon is taken as the first energy at which ε₁ rises through zero with an ε₂ under 2, or under 5 if that zero is sharp. The strongest peak of energy loss can lie far higher. Over 8 eV ε₁ often grazes zero, so the plasmon can be many eV wide, and another zero could have counted. Its energy hasn't been tested against measurement."], "values": {"unscreened_plasma_energy_of_free_electrons_eV": 4.29, "least_unscreened_plasma_energy_over_polarisations_eV": 2.68, "polarisation_of_plasmon_and_onset": "in the direction in which the crystal conducts best", "lowest_plasmon_eV": 12.77, "interband_onset_eV": null, "reflectance_percent": {"450 nm": 70, "550 nm": 70, "633 nm": 70, "650 nm": 70}, "permittivity_at_633_nm": {"ε1": -14, "ε2": 38}, "interband_ε2": {"0.5 eV": 62, "0.75 eV": 66, "1 eV": 67, "1.25 eV": 66, "1.5 eV": 53, "2 eV": 36, "3 eV": 19, "5 eV": 3.8}, "plasmonic_quality_−ε1/ε2_at_633_nm": 0.36, "colour_CIELAB": {"L*": 87, "a*": 0, "b*": 0, "C*": 0}, "sunlight_absorbed_by_an_opaque_piece_percent": 29, "daylight_through_a_10_nm_film_percent": 12, "width_of_hyperbolic_range_eV": 0.0, "absorption_of_a_small_sphere_in_water_um2_per_um3": {"400 to 700 nm": 8.4, "700 to 1350 nm": 2.4}, "mean_interband_ε2_from_800_to_2500_nm": 64}, "structure": {"cell": {"a": 10.751, "b": 6.846, "c": 4.982, "beta": 113.01}, "sites": [["Sr", "2a", 0, 0, 0], ["Ga", "2b", 0, 0.5, 0], ["Ga", "4i", 0.2566, 0, 0.7217], ["Ga", "8j", 0.1311, 0.3165, 0.6468]], "relaxed_in": "r²SCAN", "starting_structure": "a calculated one from the Alexandria database"}, "ground_state": {"method": "r²SCAN", "program": "dft", "energy_above_hull_meV_per_atom": 135, "magnetic_order": "none"}, "notes_on_the_results": {"notes": ["The free electrons' plasma energy is 4.29 eV (6.1 at 12° from c, 3.3 at 35° from a and 2.7 along b). The plasmon is given for light polarised in the direction in which the crystal conducts best. With the transitions between bands, the lowest plasmon lies at 12.77 eV, where that polarisation's ε₁ rises through zero and ε₂, with the free electrons' part, is 0.16.", "Up to 8 eV, the mean ε₂ of the transitions between bands has a local peak of 69 at 1.1 eV. For light polarised in the direction in which the crystal conducts best, the ε₂ of the transitions between bands is already over 1 at 0.3 eV, the lowest energy that is looked at, so no onset is given. A clear window, in which it stays under 1 just above the plasmon, is looked for only where the plasmon lies under 5 eV.", "At 633 nm, depending on the polarisation, the reflectance runs from 67 to 75%, a contrast of 8 points.", "The absorption of a small sphere of it in water has no strong, clear peak between 0.5 and 5 eV, but rises to 66 μm² per μm³ by 5 eV. The sphere's plasmon needs ε₁ near −3.5 and a small ε₂.", "From 0.3 eV, the lowest energy that is looked at, to 1.62 eV, ε₁ is negative for one polarisation and positive for another. But to count as hyperbolic it has to be larger in size than ε₂ in both, and no such range is 0.05 eV wide. Within that stretch it comes nearest at 0.41 eV, where ε is −125 + 123i at 9° from c and 35 + 35i along b."]}, "run_times": {"this_property": ["r²SCAN single point with independent-particle optics (8 atoms, 384 k-points, 192-point k-mesh for the optics, 106 bands, k·p interpolation between the k-points): 4.8 min on 4 vCPUs (Intel Xeon)."]}}